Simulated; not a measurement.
{"formula": "Li2ZrO3", "space_group": "C2/c", "property": "relaxed structure and ground state", "method": {"name": "LDA", "program": "dft", "in_general": "The crystal is relaxed with density functional theory in a plane-wave PAW code, using LDA, the local density approximation, with spin. DFT starts from a learned potential's guess (PET-MAD or PET-OMat) where that lies near the starting structure, and from the starting structure too where the guess goes far. A few collinear magnetic orders are tried wherever a moment survives, and the relaxation keeps the starting symmetry unless such an order lowers it. All this is at 0 K, for perfectly ordered crystals, without zero-point energy, spin–orbit coupling, a Hubbard U or long-range dispersion forces.", "caveats": ["Its PAW files were made for PBE, and in tests two programs' LDA formation energies typically differed by 0.01 eV per atom, and by 0.02 in oxides."]}, "structure": {"cell": {"a": 5.229, "b": 8.936, "c": 5.296, "beta": 111.06}, "sites": [["Li", "4e", 0, 0.2432, 0.25], ["Li", "4e", 0, 0.9246, 0.25], ["Zr", "4e", 0, 0.5916, 0.25], ["O", "4c", 0.25, 0.25, 0], ["O", "8f", 0.2345, 0.4236, 0.5081]], "relaxed_in": "LDA", "starting_structure": "a calculated one from the Materials Project", "before_relaxation": {"space_group": "C2/c", "cell": {"a": 5.349, "b": 9.029, "c": 5.385, "beta": 111.78}, "sites": [["Li", "4e", 0, 0.2403, 0.25], ["Li", "4e", 0, 0.9242, 0.25], ["Zr", "4e", 0, 0.5913, 0.25], ["O", "4c", 0.25, 0.25, 0], ["O", "8f", 0.2321, 0.4241, 0.5117]]}}, "values": {"volume_Å3_per_atom": 9.62, "density_g_per_cm3": 4.4, "formation_energy_eV_per_atom": -3.037, "band_gap_eV": 3.86, "least_direct_gap_eV": 3.9, "magnetic_order": "none"}, "notes_on_the_results": {"notes": ["Relaxed Li₂ZrO₃: space group C2/c, 12 atoms in the primitive cell, 9.62 Å³ per atom, 4.40 g/cm³", "Neighbours: Li1 has 6 O (2 at 2.12, 2 at 2.17 and 2 at 2.18 Å) [LiO₆ octahedron, angles 85 to 93°]. Li2 has 6 O (2 at 2.03, 2 at 2.16 and 2 at 2.27 Å) [LiO₆ octahedron, uneven bonds, angles 87 to 96°]. Zr has 6 O (2 at 2.05, 2 at 2.07 and 2 at 2.10 Å) [ZrO₆ octahedron, angles 84 to 94°]. O1 has 2 Zr at 2.05 Å and 4 Li (2 at 2.16 and 2 at 2.17 Å). O2 has 4 Li at 2.03 to 2.27 Å and 2 Zr at 2.07 and 2.10 Å. The shortest Li–Li distance is 2.85 Å, Li–Zr 2.94 Å and Zr–Zr 3.11 Å.", "Formation energy: −3.037 eV per atom, from bcc Li (space group Im-3m), ω-Zr (space group P6/mmm; LDA puts this form 15 meV per atom lower than hcp Zr) and O₂ molecules.", "Magnetism: no moments survive from a start with parallel spins.", "Band gap (LDA): 3.86 eV, indirect, from Γ to the zone-boundary point k = (0, 1, 0). The least direct gap is 3.90 eV, at the zone-boundary point k = (0, 1, 0). Here k is in the reciprocal axes of the conventional cell."]}, "run_times": {"this_calculation": ["LDA single point, 2 runs (12 atoms): 4 s (84 k-points, spin-polarised) and 5 s (7×7×7 k-mesh) on 4 vCPUs (AMD EPYC).", "LDA relaxation (12 atoms, 84 k-points, 6 steps): 6 s on 4 vCPUs (AMD EPYC).", "LDA single point with band energies, 2 runs (12 atoms, 84 k-points): 3 s (bands at 10 k-points) and 6 s (bands at 151 k-points) on 4 vCPUs (AMD EPYC).", "Together these used 96 vCPU-seconds."]}}